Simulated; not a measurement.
{"formula": "Hf3GeO8", "space_group": "P-43m", "property": "a calculation that gave no result", "of": {"calculation": "a search for hops corrected by DFT", "settings": {"ion": "Hf", "by": "vacancy", "directions": 1}}, "method": {"name": "a search for hops corrected by DFT, for the crystal as relaxed in r²SCAN", "program": "UPET 0.3.1, and the DFT code"}, "notes": ["The remaining notes are on the crystal's structure and ground state.", "The gap in r²SCAN is typically 20 to 30% too narrow, by our tests."], "structure": {"cell": {"a": 5.036}, "sites": [["Hf", "3c", 0, 0.5, 0.5], ["Ge", "1a", 0, 0, 0], ["O", "4e", 0.2043, 0.2043, 0.2043], ["O", "4e", 0.6997, 0.6997, 0.6997]], "relaxed_in": "r²SCAN", "starting_structure": "a calculated one from the Alexandria database"}, "ground_state": {"method": "r²SCAN", "program": "dft", "energy_above_hull_meV_per_atom": 13, "magnetic_order": "none"}, "notes_on_the_results": {"notes": ["No barrier is given for Hf by vacancies, since DFT didn't settle the saddle in 10 steps from the learned potential's structure. The search ran in the learned potential PET-MAD, in a supercell of 48 atoms that repeats every 8.7 Å, with the crystal's lattice held. The vacancy is made by removing Hf⁴⁺, against a uniform background charge. A real vacancy may take a lower charge than that. Energies are counted from the vacancy's lowest form, and the potential's values, in the same supercell, are in brackets. Those values and all of the potential's other figures below come from structures that the potential relaxed and DFT didn't. The hop calculated in r²SCAN is one of 3.56 Å along ⟨110⟩, with its saddle at 3.75 eV (3.78). DFT's steps broke off before they had settled the saddle at 3.75 eV, so that energy is only the last step's, and is no result. The potential's own energies, on structures that it relaxed and DFT didn't, give 3.78 eV in this supercell. Taken as they stand, DFT's give a path in all three directions at 3.75 eV. That figure comes from a run that broke down, so it is no result. In the supercell the potential has 3.78 eV for the saddle that limits its own easiest path, and on the same structures, with no atom moved, a second potential, PET-OMat, has 3.29 eV."]}, "run_times": {"this_calculation": ["The learned potential PET-MAD, relaxations and nudged elastic bands for a vacancy's hops, then single points of the smaller cell in PET-OMat (47 atoms, at least 1 path, minima and saddles relaxed again with 191 atoms): 10 min on 16 vCPUs (AMD EPYC).", "The learned potential PET-MAD, finite-difference Hessian to precondition DFT's steps, 2 runs (47 atoms): 46 to 47 s each on 4 vCPUs (AMD EPYC).", "r²SCAN single point, 15 runs (47 atoms, 1 k-point, charged cell): 11 to 14 s each on 4 vCPUs (AMD EPYC), summing to 3.2 min.", "Together these used 3.0 vCPU-hours."]}}